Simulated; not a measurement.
{"formula": "Mn4SbSe8", "space_group": "R-3m", "property": "electric field gradients and quadrupole couplings", "method": {"name": "r²SCAN", "program": "dft", "known_error": "In our tests on 74 crystals, none a known magnet or with a U, 83 quadrupole couplings lay typically 10% from the measured ones, but small ones can be far off, and in four salts with nearly degenerate d orbitals Fe's Mössbauer splittings were mostly 1.6 to 3 times too large."}, "notes": ["The gradients are for atoms at rest. Vzz is the tensor's principal value of largest size. A coupling is the size of eQVzz/h, for the isotope's tabulated quadrupole moment Q (Stone, IAEA, INDC(NDS)-0833, 2021). A site's number counts its element's sites in the structure's order.", "Spin–orbit coupling is left out, which can move the gradients at and beside Sb. In our tests it moved some heavy elements' by next to nothing, and Bi's in Bi₂Se₃ by over half.", "The gradients are those of the magnetic state, whose order, uneven filling of the orbitals or slight distortion can give a site a gradient or an asymmetry that the structure's symmetry forbids. Where it makes a site's atoms differ, the largest is given. An NQR line leaves out the hyperfine field of that order, which would split it.", "The remaining notes are on the crystal's structure and ground state.", "Without a U, r²SCAN can turn an insulating sulfide or selenide with moments into a metal, as r²SCAN did GaV₄S₈ in our tests, though most such metals had no gap in HSE06 either.", "r²SCAN can give a metal moments that are too large, or that the real one lacks, and can choose the wrong order."], "caution": "Some of these results are doubtful; see the notes after them.", "structure": {"cell": {"a": 7.396, "c": 19.645}, "sites": [["Mn", "3a", 0, 0, 0], ["Mn", "9e", 0.5, 0, 0], ["Sb", "3b", 0, 0, 0.5], ["Se", "6c", 0, 0, 0.2642], ["Se", "18h", 0.1662, 0.8338, 0.5931]], "relaxed_in": "r²SCAN", "starting_structure": "a calculated one from the Alexandria database"}, "values": {"sites": {"Mn1": {"Vzz_1e21_V_per_m2": -0.45, "asymmetry": 0.0, "isotope": "55Mn", "quadrupole_coupling_size_MHz": 3.58, "highest_NQR_line_MHz": 1.08}, "Mn2": {"Vzz_1e21_V_per_m2": -0.33, "asymmetry": 0.86, "isotope": "55Mn", "quadrupole_coupling_size_MHz": 2.67, "highest_NQR_line_MHz": 0.723}, "Sb": {"Vzz_1e21_V_per_m2": -0.81, "asymmetry": 0.0, "Vzz_axis": "along c", "isotope": "121Sb", "quadrupole_coupling_size_MHz": 10.6, "highest_NQR_line_MHz": 3.17}, "Se1": {"Vzz_1e21_V_per_m2": -3.62, "asymmetry": 0.0}, "Se2": {"Vzz_1e21_V_per_m2": 9.81, "asymmetry": 0.09}}}, "ground_state": {"method": "r²SCAN", "program": "dft", "energy_above_hull_meV_per_atom": 52, "magnetic_order": "ferromagnetic"}, "notes_on_the_results": {"notes": ["By Löwdin's projections, Sb's p orbital along the axis of Vzz holds 0.80 electrons, and the two across it 0.79 each on average. These counts move charge from anions to cations, so they compare only between sites with like neighbours, and to about 0.03 electron. In our tests an imbalance of under 0.2 electron followed the gradient poorly.", "At Mn1, Mn2, Se1 and Se2, a coarser mesh of k-points may change the gradient by up to a quarter, or by 0.04 × 10²¹ V/m² where it is small.", "Where the asymmetry is near 1, Vzz's sign and axis say little.", "The remaining notes are on the crystal's structure and ground state.", "The Mn ions lie on a symmetry axis and, by a rough count from the net moment, may have their d level partly filled, and no run started from a Jahn–Teller distortion that alternates from ion to ion. So r²SCAN could have missed a gap that needs such a distortion, or an order of the orbitals or charges."]}, "run_times": {"this_property": ["r²SCAN single point with electric field gradients, 2 runs (13 atoms, spin-polarised): 54 s (7×7×7 k-mesh) and 2.1 min (9×9×9 k-mesh) on 16 vCPUs (Intel Xeon).", "r²SCAN single point (13 atoms, 400 k-points, spin-polarised): 71 s on 16 vCPUs (Intel Xeon).", "Together these used 67 vCPU-minutes."]}}